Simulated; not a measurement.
{"molecule": "La(OMe)", "what": "The cross section and rate for the ionisation of methoxolanthanum by electrons, with its polarisability, in the gas", "formula": "CH3LaO", "ligands": {"OMe": "methoxo"}, "about": "Each species is calculated as one molecule in vacuum, in its lowest form found. Molecules are chosen to fill series, and some have never been made.", "series": ["The ions of M(OMe), in the gas", "The ions of LaX, in the gas", "The ions of La(OMe)ₙ, in the gas"], "method": {"structure": "The lowest form found of the neutral, a singlet, from starts that the learned potential OrbMol-v2 proposed. It was relaxed in ωB97X-D3(BJ), in PySCF.", "cross_section": "The binary-encounter-Bethe (BEB) model of Kim and Rudd (Phys. Rev. A 50, 3954), a formula with no fitted constant, on the binding and kinetic energies of Hartree–Fock orbitals from PySCF 2.15.1. Those are in def2-TZVP. The level with the largest share (100%) of the orbital that ωB97X-D3(BJ)'s ion lacks is moved to ωB97M-V's vertical ionisation energy, as is any that lies above that, and the others keep Hartree–Fock's energies, which are often too deep. The rates depend strongly on those levels, so they're rougher than the peak. It's the total over all the ions that a collision gives, but leaves out excitation followed by autoionisation. Orbitals of like energies are listed together. Atoms beyond Ne have that basis uncontracted, and SBKJC core potentials, after Huo and Kim (Chem. Phys. Lett. 319, 576). Ionisation from those cores is left out.", "on_G₀W₀'s_levels": "The same sum, on ωB97X-D3(BJ)'s orbitals in that basis, with their binding energies from PySCF's G₀W₀ (density-fitted, by analytic continuation), and with no level moved. Each estimates a band of the photoelectron spectrum, without spin–orbit coupling, though beyond about 20 eV a real band often breaks up into satellites. Levels that DFT puts deeper than 40 eV only keep DFT's energies, and are marked so. A level's make-up is Löwdin's, in the free atoms' orbitals.", "dipole_and_polarisability": "ωB97M-V without its VV10 term, in PySCF, with all electrons in x2c-TZVPPall and diffuse functions. The polarisability is the electronic part alone, from the dipole in small static fields."}, "checks_against_measurements": ["On 1 measured peak cross section of a transition metal's compound, BEB on Hartree–Fock's levels is off by 0.30 Å² (2.0%), but that is too few to judge. BEB on G₀W₀'s levels is off by 9.7%.", "The rates, and the cross sections away from the peak, aren't checked.", "On 23 measured first photoelectron bands of transition metals' compounds (mostly closed shells), G₀W₀ is off by a mean of 0.25 eV (2.6%) and at most 0.7 eV, which passes the limit of 5% that was set beforehand. Their deeper levels aren't checked.", "On 16 measured polarisabilities (of hydrides, halides, three metallocenes and OsO4), ωB97M-V is off by a mean of 0.31 Å³ (3.6%), which passes the limit of 6% that was set beforehand, as do its trends. It had no case like this one, so this counts as unchecked."], "doubts": ["Some of these results are doubtful; see the notes after them."], "vertical_ionisation_energy_eV": {"ωB97M-V": 5.31, "PBE0-D3(BJ)": 5.27, "r²SCAN-D4": 5.27, "B2GP-PLYP-D3(BJ)": 5.4, "CCSD(T)": 5.5}, "Hartree–Fock_orbitals_[binding_eV,kinetic_eV,electrons]": [[4.9, 6.5, 2, "moved to the ionisation energy"], [12.0, 49.6, 4], [15.9, 53.2, 2], [16.7, 33.7, 4], [23.9, 42.5, 2], [28.7, 24.5, 4], [29.0, 30.4, 2], [36.2, 66.0, 2], [49.8, 17.4, 2], [306.6, 436.0, 2], [558.8, 794.4, 2]], "BEB_cross_section_Å²": {"8 eV": 3.55, "10 eV": 5.35, "12 eV": 6.53, "15 eV": 7.96, "20 eV": 9.61, "30 eV": 11.3, "50 eV": 12.2, "70 eV": 11.9, "100 eV": 10.9, "200 eV": 8.2, "500 eV": 4.67, "1000 eV": 2.8}, "its_peak": {"eV": 51, "Å²": 12.2}, "BEB_rate_coefficient_for_Maxwellian_electrons_m³_per_s": {"kT = 2 eV": {"value": 7.1e-15, "with_the_methods'_highest_and_lowest_ionisation_energies": [6.1e-15, 7.4e-15]}, "kT = 3 eV": {"value": 2.2e-14, "with_the_methods'_highest_and_lowest_ionisation_energies": [2e-14, 2.3e-14]}, "kT = 5 eV": {"value": 6.2e-14, "with_the_methods'_highest_and_lowest_ionisation_energies": [5.7e-14, 6.4e-14]}, "kT = 10 eV": {"value": 1.6e-13, "with_the_methods'_highest_and_lowest_ionisation_energies": [1.5e-13, 1.6e-13]}}, "on_G₀W₀'s_levels": {"G₀W₀_levels_[binding_eV,kinetic_eV,electrons,make-up]": [[5.3, 7.6, 2, "87% La 6s"], [10.7, 51.8, 4, "66% O 2p"], [14.5, 55.1, 2, "53% O 2p, 20% C 2p"], [15.3, 32.6, 4, "49% C 2p, 24% H 1s"], [21.4, 45.0, 2, "32% C 2s, 32% H 1s"], [26.1, 33.3, 2, "69% La 5p"], [26.4, 24.5, 4, "99% La 5p"], [30.6, 62.6, 2, "59% O 2s"], [44.8, 17.5, 2, "98% La 5s", "DFT's"], [280.6, 435.6, 2, "99% C 1s", "DFT's"], [522.6, 793.8, 2, "100% O 1s", "DFT's"]], "BEB_cross_section_Å²": {"8 eV": 3.29, "10 eV": 5.02, "12 eV": 6.39, "15 eV": 7.94, "20 eV": 9.95, "30 eV": 12.0, "50 eV": 13.2, "70 eV": 12.9, "100 eV": 11.9, "200 eV": 8.96, "500 eV": 5.1, "1000 eV": 3.05}, "its_peak": {"eV": 53, "Å²": 13.2}, "BEB_rate_coefficient_for_Maxwellian_electrons_m³_per_s": {"kT = 2 eV": 6.7e-15, "kT = 3 eV": 2.1e-14, "kT = 5 eV": 6.2e-14, "kT = 10 eV": 1.7e-13}, "agreement": "Its first level, at 5.34 eV, is 1% above ωB97M-V's vertical ionisation energy without its spin–orbit shift. Its peak is 9% above that on Hartree–Fock's levels, and its rate at kT = 3 eV is 4% below theirs."}, "in_ωB97M-V": {"dipole_moment_D": 0.44, "mean_polarisability_Å³": 30.5}, "atoms_in_ωB97X-D3(BJ)_Å": "La 0.000 0.000 0.000; C 0.277 1.755 -2.997; O 0.164 1.047 -1.791; H 0.397 2.825 -2.800; H 1.146 1.405 -3.563; H -0.620 1.610 -3.608", "notes_on_the_results": {"doubts": ["The lowest state of La(OMe)⁺ at the neutral's structure differs from the neutral's by more than one electron's orbital, so a spectrum's first strong band may be another's."]}, "run_times": ["ωB97X-D3(BJ) relaxations of a neutral species, with its vibrations, and its single points in four functionals and with spin–orbit coupling, and its ions at that structure, its Hartree–Fock orbitals and its dipole in small fields, in PySCF (6 atoms): 723 s on 4 vCPUs (AMD EPYC).", "a repeat of a neutral's Hartree–Fock orbitals, in PySCF (6 atoms): 11 s on 16 vCPUs (AMD EPYC).", "ωB97X-D3(BJ) single points of a neutral and its cation, with the neutral's Hartree–Fock orbitals and G0W0 levels, in PySCF (6 atoms): 19 s on 4 vCPUs (AMD EPYC)."]}